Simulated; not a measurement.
{"title": "Later ligand exchange, on amorphous SiO₂ with 4.1 OH per nm²: first BH₃ monomer binds at O–H and loses H as H₂; and in this step the grafted group loses H as H₂ to another O–H", "sort": "later ligand exchange", "process": "Steps of this sort occur in a precursor's half-cycle of atomic layer deposition. These molecules and this surface are one of many combinations that were calculated for comparison, and need not be a working process.", "equation": "O–H* + O–BH₂* → (O)₂BH* + H₂", "notation": "A star marks what is bound to the surface. The atoms before a grafted atom count the surface's hydrogens that its ligands have taken, and it may be bonded to more.", "surface": "amorphous SiO₂ with 4.1 OH per nm², carrying the product of O–H* + BH₃ → O–BH₂* + H₂. Its B atom is bonded to one O and one OH of the face's own", "molecules": ["BH₃, borane", "H₂, hydrogen"], "series": [{"series": "on amorphous SiO₂ with 4.1 OH per nm²: first BL₃ binds at O–H and loses L as HL; and in this step the grafted group loses L as HL to another O–H", "what_changes": "the ligand L", "here": "H"}], "method": {"slab": "The slab was cut from a glass that the learned potential PET-MAD-S 1.6 quenched from the melt, and that r²SCAN+rVV10 relaxed to zero stress. Its lower part is held, and the cut bonds there are capped with H or OH. That potential chose which silanols to condense, and annealed the top, and r²SCAN+rVV10 then chose among several forms. This is one patch of 1.5 nm² of one glass, whose sites differ from each other and from other patches'. It has strained small rings, and hollows about 5 Å deep. The first exchange was kept to silanols with another Si's within 3.2 Å, so that a second is in reach. For this record DFT relaxed all but the 34 held atoms of the slab's 103 (BSi₂₉H₁₃O₆₀), in a periodic cell of 12.05 by 12.04 Å at 91° (1.45 nm²) that is 25 Å high. Any DFT that went into making the slab beforehand, as for its lattice constants, was done in our DFT code, another plane-wave PAW code.", "dft": "Plane-wave PAW DFT in VASP 6.6.1, with a cutoff of 500 eV, the Γ point alone, Gaussian smearing of 0.01 eV and a dipole correction. Each gas is one molecule in a box, at the same cutoff. The PAW datasets are VASP's B_GW, H_GW, O_GW_new and Si, whose projectors are applied in real space on slabs. Structures were converged on r²SCAN+rVV10's own forces, to 0.03 eV/Å unless a doubt says otherwise, by our optimiser, in which a learned potential only chooses the next point. Each energy is then a single point from a fresh start, with its total moment held at a whole number. Where a closed shell on a slab had orbitals that polarise easily, or a narrow gap, a start with opposed moments was tried too, and a triplet if that won, if the gap was narrow or, in r²SCAN+rVV10, if one atom had filled and empty levels close together. A molecule with a small gap was tried at other total moments. Other methods began from r²SCAN+rVV10's moments, and on a slab kept an open shell's total. The lowest state is given, and that search can miss a lower one. The values in HSE06-D3(BJ), rev-vdW-DF2 and RPBE are such single points on r²SCAN+rVV10's structures, and not those methods' own minima or saddles. RPBE has no dispersion term, so can put a state that dispersion binds, as it does a large adsorbed molecule, far too high. Short launches in RPBE start each run, seed its spins, and print the charges of r²SCAN+rVV10's orbitals, which they then hold still. Their energies and forces, of which VASP can warn, aren't used.", "search": "Paths were searched with the potential PET-MAD (PET-MAD-S 1.6, learned from r²SCAN without spin), with D3(BJ) added. From 10 choices of reacting atoms it relaxed 213 poses with the bonds half made, tried to climb from 32 of them to saddles, and drove the bonds from 20 other starts, and found 42 paths, repeats included. The choices were of these sorts: at an OH bonded to one B and one Si, with that group's own hydrogen; at an OH bonded to one Si, with that group's own hydrogen; at an OH bonded to one B and one Si, with the proton of a neighbour, an OH bonded to one Si. A second learned potential made 183 further searches for saddles. The path that is given began as the second potential's proposal. 5 of the lowest paths were then tried in DFT. The record gives one that runs downhill from the gas if there is one, and otherwise the lowest, preferring those without side reactions. Each saddle has a negative curvature in DFT, and was followed down on both sides. A lower path, or another reaction altogether, may exist.", "clusters": "A value “on a cluster” is the slab's in HSE06-D3(BJ), plus the named method's less HSE06-D3(BJ)'s on H7BO2Si, which is cut from each structure around the reacting atoms, with H on its 4 cut bonds. A gas is its own cluster. Those runs are PySCF's, all-electron and scalar-relativistic (X2C), with density fitting and no counterpoise correction. The functionals are in x2c-TZVPPall with added diffuse functions, and the VV10 and rVV10 terms are evaluated on densities that were converged without them. CCSD(T) is on restricted Hartree–Fock orbitals in x2c-TZVPPall, with a frozen core, and without the empty natural orbitals that MP2 and HSE06 hardly fill. MP2 adds those orbitals and the step to x2c-QZVPPall with diffuse functions, without extrapolating. Whatever the cluster leaves out, such as most of a molecule's binding by dispersion, stays the hybrid's. As a test of the cut, the change from r²SCAN+rVV10 to HSE06-D3(BJ) in the barrier differs by 0.03 eV between cluster and slab, or 3% of that value. In six other cases, ωB97M-V's values on a cluster lay a mean 0.07 eV (6%) from its values on the whole slab in our DFT code, mostly binding more, and 0.19 eV (25%) for one adsorption.", "zero_point_terms": "They are harmonic, from the vibrations of 7 atoms at and around the reacting bonds, with all the others held. Each is for r²SCAN+rVV10's own states, and needn't suit a method whose value is between others. DFT's are from central differences of 0.03 Å, which soften the turning of an X–H, so that a free H₂'s or HF's reads up to about 200i cm⁻¹. "}, "known_errors": ["This sort of step missed our check against measurements. Against 4 measured apparent activation energies, of silanes with silica's OH and of water with Al–CH₃, with zero-point terms added, r²SCAN+rVV10 was off by 0.27 eV on average (31% of their mean size), and too low in 2. On the same structures the error was 0.26 eV (30%) in HSE06-D3(BJ), 0.28 eV (33%) in rev-vdW-DF2, 0.48 eV (56%) in RPBE. Of 5 differences over 0.3 eV between those cases, r²SCAN+rVV10 had the right sign in 3, and was off by 0.45 eV (55%) on average. One reference was measured in supercritical CO₂, and one is our slope through two measured rates. No barrier of a metal precursor, or on a nitride, was checked. As a rough test of energies, one molecule's ligand exchanges in r²SCAN+rVV10 released this share of a whole cycle's measured heat, which includes the film's condensation: 72% for Al₂O₃. These checks, and any counts of repeated searches, are from calculations in our DFT code, another code. On our DFT code's structures for 81 cases, VASP's barriers and energies differed from that code's by a mean 0.016 eV in r²SCAN+rVV10 (1.4% of their mean size), by 0.009 eV or less in HSE06-D3(BJ) and RPBE (under 1%), and by 0.031 eV in rev-vdW-DF2 (3%). In the 38 quickest of 64 cases that were repeated whole, r²SCAN+rVV10's values differed by a median 0.013 eV (1%). But three of those searches ended with another path or site, and had values up to fourfold, or 1.5 eV, apart.", "In 97 random steps of this kind, searched with one potential, a second search with twice the tries found a path more than 0.1 eV lower, or one with no barrier, in 16, where barriers averaged 0.9 eV. Three slower ones hadn't ended, and neither search can find a mechanism that wasn't among its routes.", "In our DFT code, a finer k-mesh moved barriers and reaction energies by under 0.01 eV on average (under 1%), and by 0.17 eV at most.", "Energies are electronic ones, extrapolated to no smearing, with no zero-point, thermal or entropy terms and no spin–orbit coupling. They hold for this slab and coverage, and the slab's size wasn't varied for this case."], "reacting_bonds": {"site_and_mechanism": "at an OH bonded to one B and one Si, with that group's own hydrogen", "bonds_to_form": ["H98–H102"], "bonds_to_break": ["O96–H98", "B101–H102"]}, "outcome": "One saddle was found on the path.", "values": [{"quantity": "barrier", "definition": "The energy of the saddle less that of the surface before the step. The path itself starts 0.09 eV above the latter, and no barrier between those two was calculated.", "eV": {"r²SCAN+rVV10": 1.03, "CCSD(T) on a cluster": 1.23, "HSE06-D3(BJ)": 1.05, "rev-vdW-DF2": 0.97, "RPBE": 0.84, "ωB97M-V on a cluster": 1.17}, "agreement": "The slab's 3 methods with dispersion span 0.08 eV, or 8% of r²SCAN+rVV10's value.", "zero_point_term_to_add_eV": {"r²SCAN+rVV10": -0.13}}, {"quantity": "reverse barrier", "definition": "The energy of the saddle less that of the path's end.", "eV": {"r²SCAN+rVV10": 1.99, "CCSD(T) on a cluster": 2.22, "HSE06-D3(BJ)": 1.97, "rev-vdW-DF2": 1.98, "RPBE": 2.05, "ωB97M-V on a cluster": 2.14}, "agreement": "The slab's 3 methods with dispersion span 0.02 eV, or 1% of r²SCAN+rVV10's value.", "zero_point_term_to_add_eV": {"r²SCAN+rVV10": 0.08}}, {"quantity": "reaction energy", "definition": "The energy of the products apart less that of the surface before the step. It's negative where the step releases energy. The surface after was relaxed from this path's end, and may not be in its lowest form.", "eV": {"r²SCAN+rVV10": -0.89, "CCSD(T) on a cluster": -0.9, "HSE06-D3(BJ)": -0.82, "rev-vdW-DF2": -0.94, "RPBE": -1.23, "ωB97M-V on a cluster": -0.88}, "agreement": "The slab's 3 methods with dispersion agree on the sign, and span 0.12 eV, or 13% of r²SCAN+rVV10's value. RPBE, without dispersion, has the same sign as r²SCAN+rVV10.", "zero_point_term_to_add_eV": {"r²SCAN+rVV10": -0.27}}, {"quantity": "reaction energy before anything leaves", "definition": "The energy of the path's end less that of the surface before the step.", "eV": {"r²SCAN+rVV10": -0.96, "CCSD(T) on a cluster": -0.99, "HSE06-D3(BJ)": -0.91, "rev-vdW-DF2": -1.01, "RPBE": -1.21, "ωB97M-V on a cluster": -0.98}, "agreement": "The slab's 3 methods with dispersion agree on the sign, and span 0.10 eV, or 10% of r²SCAN+rVV10's value. RPBE, without dispersion, has the same sign as r²SCAN+rVV10.", "zero_point_term_to_add_eV": {"r²SCAN+rVV10": -0.21}}, {"quantity": "desorption energy of what leaves", "definition": "The energy of the products apart less that of the path's end. It includes the surface's relaxation afterwards, and no barrier to it was searched for.", "eV": {"r²SCAN+rVV10": 0.08, "CCSD(T) on a cluster": 0.09, "HSE06-D3(BJ)": 0.1, "rev-vdW-DF2": 0.07, "RPBE": -0.02, "ωB97M-V on a cluster": 0.09}, "agreement": "The slab's 3 methods with dispersion agree on the sign, and span 0.03 eV.", "zero_point_term_to_add_eV": {"r²SCAN+rVV10": -0.06}}], "rate_constants": {"about": "log₁₀ of rates in s⁻¹ over one saddle at one site, by harmonic transition-state theory. Each takes its method's energies, and r²SCAN+rVV10's quantum vibrations of the atoms that the zero-point terms cover, with those under 50 cm⁻¹ raised to that. The spread is that of the methods with dispersion. It isn't the whole error, since tunnelling, other paths, anharmonic motion and the other atoms' entropy are left out. None is given where a barrier is too low for the theory, or from a molecule that the method binds by under 3kT. They haven't been checked against measurements, and aren't rates of growth or etching.", "tables": [{"of": "From the surface before the step over the saddle.", "rates": [{"celsius": 100, "log10_per_second": {"r²SCAN+rVV10": 0.6, "CCSD(T) on a cluster": -2.2, "HSE06-D3(BJ)": 0.2, "rev-vdW-DF2": 1.4, "RPBE": 3.1, "ωB97M-V on a cluster": -1.3}, "spread_in_decades": 3.6}, {"celsius": 200, "log10_per_second": {"r²SCAN+rVV10": 3.2, "CCSD(T) on a cluster": 1.0, "HSE06-D3(BJ)": 2.9, "rev-vdW-DF2": 3.8, "RPBE": 5.2, "ωB97M-V on a cluster": 1.7}, "spread_in_decades": 2.8}, {"celsius": 300, "log10_per_second": {"r²SCAN+rVV10": 4.9, "CCSD(T) on a cluster": 3.1, "HSE06-D3(BJ)": 4.6, "rev-vdW-DF2": 5.4, "RPBE": 6.5, "ωB97M-V on a cluster": 3.6}, "spread_in_decades": 2.3}, {"celsius": 400, "log10_per_second": {"r²SCAN+rVV10": 6.1, "CCSD(T) on a cluster": 4.5, "HSE06-D3(BJ)": 5.9, "rev-vdW-DF2": 6.5, "RPBE": 7.5, "ωB97M-V on a cluster": 5.0}, "spread_in_decades": 2.0}]}]}, "notes": ["A separate search over sites and conformers found no product of this equation alone that lies more than 0.05 eV below this path's.", "HSE06-D3(BJ)'s exact exchange is on VASP's coarser grid (PRECFOCK = Fast). "], "states": {"about": "All of these are r²SCAN+rVV10's, unless a key names another method. An atom's number is its place in the cell, and a bonded neighbour is any atom within about 1.3 times the sum of the covalent radii, which at a saddle can be a mere contact. Energies count from the surface before the step, with any arriving gas far away. An imaginary wavenumber is from DFT's curvature along a direction that the optimiser's model gave, so its size is roughly a lower limit. Stiff vibrations are the harmonic ones above 1300 cm⁻¹, of the atoms around the reacting bonds alone. A slab's gap and edges are those of the whole thin slab at its k-points, surface states and underside included, so they aren't the material's own. Where a molecule has no bound empty level, its LUMO is a state of its box. The dipole is the whole cell's, and is positive where its positive end is on top. Bader's charges are from VASP's smooth valence density, in basins that critic2 found, and in tests lay up to 0.23 e from those of our DFT code (about 6% of Si's, and 10% of H's). ", "in_order": [{"state": "the surface before the step", "is": "a minimum", "energy_eV": 0.0, "lengths_Å": {"H98–H102": 3.07, "O96–H98": 0.97, "B101–H102": 1.22}, "stiff_vibrations_per_cm": [2383, 2443, 3755], "bonded_neighbours_Å": {"O96": "H98 0.97, B101 1.64, Si72 1.68", "H98": "O96 0.97", "B101": "H103 1.21, H102 1.22, O97 1.43, O96 1.64", "H102": "B101 1.22"}, "bader_charges_e": {"O96": -1.47, "H98": 0.68, "B101": 2.08, "H102": -0.64}, "gap_eV": {"r²SCAN+rVV10": 5.65, "HSE06-D3(BJ)": 6.57}, "band_edges_from_the_vacuum_eV": {"r²SCAN+rVV10": {"highest_filled": -7.54, "lowest_empty": -1.88}, "HSE06-D3(BJ)": {"highest_filled": -8.28, "lowest_empty": -1.71}}, "dipole_e_Å": -0.51}, {"state": "the path's start", "is": "a minimum", "energy_eV": 0.09, "lengths_Å": {"H98–H102": 2.63, "O96–H98": 0.98, "B101–H102": 1.2}}, {"state": "the saddle", "is": "a saddle", "energy_eV": 1.03, "lengths_Å": {"H98–H102": 1.08, "O96–H98": 1.2, "B101–H102": 1.34}, "angles_deg": {"O96–H98–H102": 133, "B101–H102–H98": 75}, "imaginary_wavenumber_per_cm": 1345, "stiff_vibrations_per_cm": [1371, 1873, 2091, 2614], "bonded_neighbours_Å": {"O96": "H98 1.20, B101 1.60, Si72 1.62", "H98": "O96 1.20, B101 1.48", "B101": "H103 1.19, H102 1.34, H98 1.48, O97 1.39, O96 1.60", "H102": "B101 1.34"}, "bader_charges_e": {"O96": -1.51, "H98": 0.5, "B101": 2.14, "H102": -0.52}, "gap_eV": {"r²SCAN+rVV10": 5.46, "HSE06-D3(BJ)": 6.37}, "dipole_e_Å": -0.45}, {"state": "the path's end", "is": "a minimum", "energy_eV": -0.96, "lengths_Å": {"H98–H102": 0.75, "O96–H98": 3.2, "B101–H102": 3.2}, "stiff_vibrations_per_cm": [1359, 2636, 4315], "bonded_neighbours_Å": {"O96": "B101 1.35, Si72 1.61", "H98": "H102 0.75", "B101": "H103 1.19, O96 1.35, O97 1.36", "H102": "H98 0.75"}, "bader_charges_e": {"O96": -1.62, "H98": 0.0, "B101": 2.22, "H102": 0.0}, "gap_eV": {"r²SCAN+rVV10": 6.4, "HSE06-D3(BJ)": 7.47}, "dipole_e_Å": -0.34}, {"state": "the surface after the step", "is": "a minimum", "stiff_vibrations_per_cm": [1360, 2635], "bonded_neighbours_Å": {"O96": "B101 1.35, Si72 1.61", "B101": "H103 1.19, O96 1.35, O97 1.36"}, "bader_charges_e": {"O96": -1.62, "B101": 2.21}, "gap_eV": {"r²SCAN+rVV10": 6.38, "HSE06-D3(BJ)": 7.44}, "band_edges_from_the_vacuum_eV": {"r²SCAN+rVV10": {"highest_filled": -8.12, "lowest_empty": -1.75}, "HSE06-D3(BJ)": {"highest_filled": -9.0, "lowest_empty": -1.56}}, "dipole_e_Å": -0.37}, {"state": "the leaving gas", "is": "a molecule of H₂", "lengths_Å": {"H98–H102": 0.74}, "stiff_vibrations_per_cm": [4378], "bonded_neighbours_Å": {"H98": "H102 0.74", "H102": "H98 0.74"}, "bader_charges_e": {"H98": -0.03, "H102": 0.03}, "homo_lumo_gap_eV": {"r²SCAN+rVV10": 10.86, "HSE06-D3(BJ)": 11.46}}]}, "structures": {"about": "Positions in Å of the reacting groups and the atoms that hold them, with the vacuum along +z. The slab is periodic in its plane, so two bonded atoms may be printed a cell apart. The minima and saddles are r²SCAN+rVV10's.", "the path's start": "Si72 8.22 6.49 14.72; O96 8.33 5.10 15.62; O97 7.51 2.84 16.13; H98 9.21 4.92 15.99; B101 7.06 4.18 16.32; H102 7.07 4.53 17.47; H103 6.13 4.55 15.63", "the saddle": "Si72 8.25 6.28 14.70; O96 8.39 4.82 15.38; O97 7.29 2.77 16.18; H98 9.18 4.43 16.20; B101 7.84 3.97 16.62; H102 9.08 3.81 17.08; H103 7.23 4.63 17.40", "the path's end": "Si72 8.22 6.28 14.72; O96 8.14 4.82 15.41; O97 7.28 2.79 16.17; H98 10.37 3.41 17.21; B101 7.48 4.12 16.36; H102 10.12 2.89 17.69; H103 7.09 4.63 17.37"}, "run_times": ["search for the lowest product with the learned potential PET-MAD and D3(BJ), 2 runs (103 to 105 atoms): 357 to 846 s each on 16 vCPUs (AMD EPYC, Intel Xeon).", "first guesses at the step's saddles with the learned potential PET-MAD and D3(BJ), 2 runs (103 to 105 atoms): 353 to 607 s each on 16 vCPUs (AMD EPYC, Intel Xeon).", "relaxations with a learned potential, and not DFT, 2 runs (101 to 103 atoms): 18 to 52 s each on one shared H100.", "checks of the proposed structures with the learned potential PET-MAD and D3(BJ), 3 runs (103 to 105 atoms): 37 to 114 s each on 8 vCPUs (Intel Xeon).", "search for the step's paths with the learned potential PET-MAD and D3(BJ) (103 atoms): 4,604 s on 16 vCPUs (AMD EPYC).", "searches for saddles and their ends with a learned potential, and not DFT, 3 runs (103 atoms): 33 to 152 s each on one shared H100.", "single points of a molecule or a capped cluster in HSE06-D3(BJ), ωB97M-V, r²SCAN+rVV10, in a triple-zeta basis, in PySCF, 5 runs (2 to 11 atoms): 4 to 49 s each on 8 vCPUs (AMD EPYC, Intel Xeon).", "CCSD(T) of a molecule or a capped cluster in a triple-zeta basis, with MP2 in a quadruple-zeta one, in PySCF, 5 runs (2 to 11 atoms): 4 to 39 s each on 8 vCPUs (AMD EPYC, Intel Xeon)."]}